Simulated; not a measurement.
{"fragment": "N", "formula": "N", "face": "Cu(111)", "about": "Part of a network of reactions for the thermal atomic layer deposition of Cu on itself. The slab was cut from the crystal at rev-vdW-DF2's lattice (a = 3.608 Å), and is 6.2 Å thick, with its lowest 50% of atoms held. In rev-vdW-DF2's tests of this slab with Cl, CO and an adatom, a finer k-mesh than the energies' moved an energy of adsorption by up to 0.02 eV (1.4%), a wider cell (where the site was the same) by 0.03 eV (2.2%), and more held layers by 0.04 eV (3.0%), where the percentages are of those energies' mean size.", "method": "Plane-wave PAW DFT. rev-vdW-DF2 made the structures and vibrations, from starts that learned potentials proposed, and r²SCAN+rVV10, optB88-vdW and RPBE are single points on those structures. optB88-vdW is close kin to rev-vdW-DF2, so their agreement shows little, and RPBE has no dispersion, so it binds large fragments too weakly. A star marks what is adsorbed. Each fragment is alone in its cell on a clean face, where a film that grows is crowded and rough. Energies are electronic, with no zero-point energy unless they say so. The slab is Cu64, with its lowest 32 atoms held, in a cell of 0.90 nm² by 20 Å, with a dipole correction. Its k-mesh is 2×2 shifted for structures and 4×4 shifted for energies, which are extrapolated from a Gaussian smearing of 0.2 eV. Each energy had a search for lower electronic states. rev-vdW-DF2's also tested for a magnet, and the other methods have spin only where it found one. Free molecules and solids were relaxed in rev-vdW-DF2 too, in cells and meshes of their own, and each method has one cutoff for them and the slab. Atoms count as bonded within 1.22 times the sum of their covalent radii plus 0.1 Å, and hollows of different stacking aren't told apart. Wavenumbers are with the slab held still, so by the reduced mass the stretch of a bond to one of its atoms is too low, by up to about half where that atom is much the lighter.", "search": "The learned potential PET-MAD relaxed 32 starts, which were made by docking it at random sites. Another learned potential relaxed 48 more starts. DFT relaxed 2 of the proposed structures.", "known_errors": ["Against 9 binding energies of H, O and small molecules on Ru, Rh and Ir, derived from measurements, the mean absolute error was 0.33 eV (29% of the mean size) in rev-vdW-DF2, 0.49 (43%) in r²SCAN+rVV10, 0.33 (29%) in optB88-vdW and 0.29 (25%) in RPBE. In rev-vdW-DF2, all of them were too strong. RPBE's error is mostly that of NH₃ and two alkanes, which it binds too weakly or not at all. In rev-vdW-DF2, 7 differences between them of over 0.2 eV (0.61 on average) were 25% off, and 100% had the right sign. So rev-vdW-DF2 missed our pass mark (0.2 eV and 25%, with differences under 50% off and 85% right in sign). Trends between faces are barely tested. No measured case had a halogen, a precursor or a large ligand, or was on Mo or a compound.", "A random 75 early fragments were searched again, about three times as hard and from another seed. In rev-vdW-DF2 that found a state over 0.1 eV lower (3% of a mean formation energy) in 6 of them, by at most 0.8 eV. The larger ones among them had had about 50 to 65 starts on PET-MAD, where later ones have 112."], "formation_energy_eV": {"reaction": "NH3(g) → N* + 1.5 H2(g)", "rev-vdW-DF2": 2.13, "r²SCAN+rVV10": 2.09, "optB88-vdW": 2.09, "RPBE": 2.53, "range": "0.44 eV, 20% of their mean size (0.04 eV without RPBE)", "signs": "agree"}, "in_rev-vdW-DF2": {"bonded": "N to 3 Cu", "bonds_to_the_slab_Å": {"N1–Cu(s)": [1.83, 1.83, 1.83]}, "bader_charge_e": -0.9, "work_function_eV": {"clean": 5.02, "with_it": 5.25}, "d_band_centre_of_the_bonded_atoms_when_clean_eV": -2.44, "largest_move_of_a_slab_atom_Å": 0.13, "wavenumbers_cm-1": "458 470 472", "poses_and_their_eV_above_it_on_the_structures_mesh": [["N to 3 Cu", 0.0], ["N to 3 Cu", 0.09]], "structure_Å": "N1 0.00 0.00 1.05; Cu(s) -1.35 0.78 0.10; Cu(s) -0.02 -1.56 0.09; Cu(s) 1.34 0.80 0.09"}, "run_times": ["a search for a fragment's poses with the learned potential PET-MAD (65 atoms): 70 s on 16 vCPUs (Intel Xeon).", "relaxations with a learned potential, and not DFT (65 atoms): 3 s on one shared H100.", "rev-vdW-DF2 relaxation of a slab, 3 runs (64 to 65 atoms): 29 to 56 s each on 16 vCPUs (AMD EPYC, Intel Xeon).", "rev-vdW-DF2 single point on a slab, with a search for lower electronic states, 3 runs (64 to 65 atoms): 17 to 555 s each on 16 vCPUs (AMD EPYC, Intel Xeon).", "r²SCAN+rVV10 single point on a slab, with a search for lower electronic states, 2 runs (64 to 65 atoms): 232 to 302 s each on 16 vCPUs (Intel Xeon).", "optB88-vdW single point on a slab, with a search for lower electronic states, 2 runs (64 to 65 atoms): 35 to 38 s each on 16 vCPUs (AMD EPYC).", "RPBE single point on a slab, with a search for lower electronic states, 2 runs (64 to 65 atoms): 31 to 80 s each on 16 vCPUs (AMD EPYC, Intel Xeon).", "rev-vdW-DF2 force constants of an adsorbate by finite differences in the DFT code (65 atoms): 58 s on 16 vCPUs (AMD EPYC)."]}